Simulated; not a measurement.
{"formula": "KB3H8", "space_group": "P2_1/m", "property": "lattice thermal conductivity", "of": {"temperature_K": 300}, "method": {"name": "the phonons' Boltzmann equation with three-phonon, four-phonon and isotope scattering, and wave-like tunnelling between branches, on forces from r²SCAN", "program": "The DFT code, phono3py 4.13 and FourPhonon 1.3, with our own scripts for the force constants", "known_error": "In our tests near 300 K, some in PBEsol, crystals that were too anharmonic for this method or had imaginary modes came out at 0.3 to 4 times the measured value."}, "notes": ["An element's sites are numbered in the order in which the structure lists them.", "Wavevectors q are in the reciprocal axes of the conventional cell.", "The remaining notes are on the crystal's structure and ground state.", "The gap in r²SCAN is typically 20 to 30% too narrow, by our tests."], "caution": "Some of these results are doubtful; see the notes after them.", "values": {"conductivity_W_per_m_K": null}, "structure": {"cell": {"a": 5.204, "b": 8.036, "c": 5.648, "beta": 93.39}, "sites": [["K", "2e", 0.2301, 0.25, 0.3969], ["B", "2e", 0.6265, 0.25, 0.948], ["B", "4f", 0.2097, 0.6383, 0.2683], ["H", "2e", 0.3948, 0.25, 0.9264], ["H", "2e", 0.7154, 0.25, 0.1496], ["H", "4f", -0.0051, 0.5845, 0.2305], ["H", "4f", 0.329, 0.5741, 0.1034], ["H", "4f", 0.3224, 0.5874, 0.4464]], "relaxed_in": "r²SCAN", "starting_structure": "a measured one from the Crystallography Open Database"}, "ground_state": {"method": "r²SCAN", "program": "dft", "energy_above_hull_meV_per_atom": 55, "magnetic_order": "none"}, "notes_on_the_results": {"notes": ["The conductivity isn't settled, since at 300 K the calculated widths of its phonons are on average 59.5% of their frequencies, counting none as over 100%, and we trust this perturbation theory only up to 8%. Without four-phonon scattering, whose calculated rates are unsure once they are so high, the mean width would be 9.9%. The fitted force constants give no imaginary phonon.", "The solution itself came to 1.82 W/(m K), as a mean over directions. That and the figures below may be far off, and count as no values. In our tests, crystals that were too anharmonic mostly came out at 0.4 to 0.9 times their measured conductivities, but CuI at 4 times. The force constants were fitted to the forces in 70 randomly displaced supercells, with Born charges found by perturbation theory with r²SCAN.", "By direction, the solution came to 2.11 W/(m K) along a, 1.26 along b and 2.07 along c, and its principal values are 1.26, 1.94 and 2.26. The lowest lies along b.", "The heat capacity is 1.68 MJ/(m³ K). In displacements as large as classical thermal motion's, the cubic forces are 19% of the harmonic ones. The strongest bonds set that figure, which says little of a loosely held atom. Over all the modes, most of which carry little heat, the phonons' widths are on average 59.5% of their frequencies, and would be 9.9% without four-phonon scattering. Four-phonon collisions make 46% of the scattering of those that carry the heat.", "Half of the heat is carried by phonons below 38 cm⁻¹, and nine tenths below 83, in a spectrum that reaches 2560 and whose widest gap runs from 1409 to 2220. Half is carried by free paths of over 2.7 nm, in modes that hold 0.51% of the heat capacity. Half is carried by phonons that are faster than 2.5 km/s, and half by those that live longer than 0.90 ps. These medians follow whichever modes still carry the heat, so more scattering can raise them.", "By frequency, in steps of 20 cm⁻¹ from zero, the shares of the heat are 7, 45, 24, 11, 7 and 3%, with 3% above 120. By branch, counted from the lowest at each wavevector, the first 6 carry 18, 37, 25, 7, 6 and 1%, and the other 66 together 6%.", "These are the 8 modes with the largest shares of the heat on this mesh of 245 wavevectors, each with its number of equivalent wavevectors, its frequency, speed and lifetime, and their joint share: branch 2 at q = (0, 1/5, 0), ×2, 21 cm⁻¹, 2.5 km/s, 14 ps, 14.2%; branch 3 at q = (0, 1/5, 0), ×2, 43 cm⁻¹, 4.7 km/s, 1.9 ps, 7.0%; branch 3 at q = (1/7, 0, 0), ×2, 36 cm⁻¹, 3.7 km/s, 1.9 ps, 5.0%; branch 2 at q = (1/7, 1/5, 0), ×4, 34 cm⁻¹, 2.7 km/s, 1.8 ps, 4.0%; branch 1 at q = (1/7, 1/5, 0), ×4, 28 cm⁻¹, 2.2 km/s, 2.0 ps, 3.0%; branch 3 at q = (0, 0, 1/7), ×2, 37 cm⁻¹, 4.7 km/s, 0.80 ps, 3.0%; branch 2 at q = (1/7, 0, 0), ×2, 23 cm⁻¹, 3.0 km/s, 1.6 ps, 2.6%; branch 1 at q = (0, 1/5, 0), ×2, 16 cm⁻¹, 1.9 km/s, 4.1 ps, 2.5%. The modes nearest Γ also stand for the longer waves that the mesh misses, so their shares, and those of the lowest frequencies, depend on the mesh. The four-phonon rates are sampled at random, so the lifetime and share of a mode that is scattered mostly that way can be far off.", "It would be 16% higher without four-phonon scattering, the same with one isotope of each element, and the same by relaxation times, which treat every collision as resisting the flow. Tunnelling between modes gives 92% of it, or 1.7 W/(m K), which is left out of the shares of the heat above. In grains of 100 nm, whose walls scatter every phonon, it is 1.81 W/(m K), or 99% as much. That includes 1.7 W/(m K) of tunnelling, which was calculated again with the walls' scattering added to the modes' widths. Of the heat in those grains, tunnelling aside, half is carried below 40 cm⁻¹ and nine tenths below 84, and the lowest three branches carry 78%. With tunnelling, the conductivity within such a grain is 2.10 W/(m K) along a, 1.23 along b and 2.07 along c. Tunnelling isn't calculated again for the mean values without four-phonon scattering and with one isotope of each element, but is held at 1.7 W/(m K).", "By the fitted force constants, the lowest optical mode at Γ is 52 cm⁻¹, with 83% of its kinetic energy on K and 13% on B; and the lowest mode of the waves that double the cell, at q = (0, 1/2, 0), is 37 cm⁻¹, with 69% of its kinetic energy on K and 24% on B (13% on B2 and 11% on B1). Under 40 cm⁻¹ the fit can be off by tens of cm⁻¹, and can hide a weak instability. A mode can be low because its atoms are heavy, so these shares needn't show which atom is held most loosely.", "At 300 K its phonons are strongly damped. Heat then also shifts their frequencies, which is left out, and can change the value by a third or more. The widths and the four-phonon share may be too high, and the conductivity too low, since the crystal has stiff bonds, with phonons up to 2560 cm⁻¹, and where such bonds swing, as in a molecular ion, this method can overstate four-phonon scattering. Hydrogen's zero-point motion is large, and its effect on the force constants is left out. In our test, r²SCAN gave LiH 1.5 times its measured conductivity, and NaH 3 times a pressed pellet's.", "A separate calculation of its harmonic spectrum, by frozen waves, found no imaginary mode at its own wavevectors."]}, "run_times": {"this_property": ["Drawing of randomly displaced supercells: 4 s on 4 vCPUs (AMD EPYC).", "r²SCAN single point, 74 runs: from 4 s (72 atoms, 2×2×2 k-mesh) to 18 s (120 atoms, 18 k-points) on 16 vCPUs, summing to 11 min.", "r²SCAN DFPT permittivity and Born charges with their ground state (24 atoms, 36 k-points, further k-points of its own for the field's response): 13 s on 16 vCPUs (AMD EPYC).", "phono3py and FourPhonon, phonon Boltzmann transport with three-phonon scattering and randomly sampled four-phonon processes, after a fit of force constants to given forces (24 atoms, 245 three-phonon q-points): 6.4 min on 16 vCPUs (AMD EPYC).", "Together these used 4.7 vCPU-hours."]}}